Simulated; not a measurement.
{"formula": "Ba2Ag3Au4In", "space_group": "P-4m2", "property": "optical response and colour of a metal", "method": {"name": "r²SCAN", "program": "dft", "known_error": "In our tests on 21 metals, its reflectance near 633 nm missed the measured one by 4 percentage points in the median, but by 19 to 28 in copper, TiN and AuAl₂, and in an earlier test by 38 in VN."}, "notes": ["The spectrum is that of independent particles, without local fields or spin–orbit coupling. The free electrons' damping isn't calculated, but taken as 0.1 eV. The transitions between bands are smeared by 0.1 eV, and their lifetimes, which would smooth peaks and dips, are left out.", "A reflectance is a flat surface's at normal incidence, and the colour is that of its mirror reflection in daylight. They and ε are means over polarisations. The film is free-standing and has that mean ε, and the sunlight is AM1.5G. The sphere is far smaller than the wavelength, and a value for a range is a mean over photon energy.", "r²SCAN puts the filled d bands of Ag and Au too high, so any transitions from them begin too low, in a true metal by some tenths of an eV.", "The lowest plasmon is taken as the first energy at which ε₁ rises through zero with an ε₂ under 2, or under 5 if that zero is sharp. The strongest peak of energy loss can lie far higher."], "structure": {"cell": {"a": 4.781, "c": 11.05}, "sites": [["Ba", "2g", 0, 0.5, 0.2654], ["Ag", "1a", 0, 0, 0], ["Ag", "2g", 0, 0.5, 0.6258], ["Au", "1c", 0.5, 0.5, 0.5], ["Au", "1d", 0, 0, 0.5], ["Au", "2g", 0, 0.5, 0.8703], ["In", "1b", 0.5, 0.5, 0]], "relaxed_in": "r²SCAN", "starting_structure": "a calculated one from the Alexandria database"}, "values": {"unscreened_plasma_energy_of_free_electrons_eV": 4.14, "least_unscreened_plasma_energy_over_polarisations_eV": 2.74, "polarisation_of_plasmon_and_onset": "across c", "lowest_plasmon_eV": 7.49, "interband_onset_eV": null, "reflectance_percent": {"450 nm": 63, "550 nm": 63, "633 nm": 66, "650 nm": 65}, "permittivity_at_633_nm": {"ε1": -11, "ε2": 18}, "interband_ε2": {"0.5 eV": 34, "0.75 eV": 28, "1 eV": 40, "1.25 eV": 28, "1.5 eV": 21, "2 eV": 16, "3 eV": 4.4, "5 eV": 5.0}, "plasmonic_quality_−ε1/ε2_at_633_nm": 0.61, "colour_CIELAB": {"L*": 84, "a*": 1, "b*": 2, "C*": 2}, "sunlight_absorbed_by_an_opaque_piece_percent": 37, "daylight_through_a_10_nm_film_percent": 31, "width_of_hyperbolic_range_eV": 0.0, "absorption_of_a_small_sphere_in_water_um2_per_um3": {"400 to 700 nm": 30, "700 to 1350 nm": 5.6}, "mean_interband_ε2_from_800_to_2500_nm": 30}, "ground_state": {"method": "r²SCAN", "program": "dft", "energy_above_hull_meV_per_atom": 82, "magnetic_order": "none"}, "notes_on_the_results": {"notes": ["The free electrons' plasma energy is 4.14 eV (4.7 across c and 2.7 along c). The plasmon is given for light polarised across c, where the crystal conducts best. That polarisation's ε₁ first rises through zero at 3.86 eV, but with an ε₂ of 4.5 that is too damped to count as a plasmon. With such a loss a zero counts only if its width is under a fifth of its energy, and this one's width is 2.51 eV. The lowest zero that is sharp, or has little loss, is the plasmon at 7.49 eV. By axis, the lowest plasmons are: 7.49 eV (a zero at 3.86 eV is too damped) across c and none under 8 eV (a zero at 0.36 eV is too damped) along c.", "Up to 8 eV, the mean ε₂ of the transitions between bands has local peaks of 40 at 1.0 eV and 5.2 at 4.2 eV. For light polarised across c, the ε₂ of the transitions between bands is already over 1 at 0.3 eV, the lowest energy that is looked at, so no onset is given. A clear window, in which it stays under 1 just above the plasmon, is looked for only where the plasmon lies under 5 eV.", "At 633 nm, depending on the polarisation, it reflects 65% across c and 68% along c, a contrast of 3 points.", "Between 0.5 and 5 eV, a small sphere of it in water absorbs with its most prominent peak at 3.27 eV, where its cross-section for each volume is 77 μm² per μm³ and ε is −2.8 + 4.0i for the polarisation that absorbs most. The sphere's plasmon needs ε₁ near −3.5 and a small ε₂.", "From 4.10 eV to 5.30 eV, ε₁ is negative for one polarisation and positive for another, and that is the widest of several such stretches. But to count as hyperbolic it has to be larger in size than ε₂ in both, and no such range is 0.05 eV wide. Within that stretch it comes nearest at 4.44 eV, where ε is −0.73 + 5.0i across c and 1.4 + 4.4i along c."]}, "run_times": {"this_property": ["r²SCAN single point with independent-particle optics (10 atoms, 256 k-points, 128-point k-mesh for the optics, 165 bands, k·p interpolation between the k-points): 2.1 min on 4 vCPUs (Intel Xeon)."]}}